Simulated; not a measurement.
{"material": "amorphous SiO₂/largely crystalline HfO₂ with an oxide layer of 75% U and 25% Be", "family": "dipole layers between amorphous silica and largely crystalline hafnia", "design": {"dopant": "Be", "codopant": "U", "share": 75}, "added_cations_1e14_per_cm2": {"Be": 1.81, "U": 5.44}, "method": "Learned potentials made this structure. NEP89 quenched the two films, and PET-MAD relaxed them, and then, with every mass set to 25 u, melted the middle of the stack at 5000 K, held it at 3200 K for 4.5 ps, cooled it to 1400 K in 9 ps and then to 100 K, and relaxed it. r²SCAN at 500 eV (PAW, Γ point, dipole correction) then relaxed it for up to 12 steps, towards 0.12 eV/Å. Atoms tagged 0 stayed where the potentials put them, and those tagged 2 moved as one body. The undoped stacks' and crystalline oxides' values were calculated beforehand in the DFT code, with the same PAW files. A threshold shift is the vacuum step of a blank, which is the same stack with a layer of HfO₂, less this stack's.", "check_against_measurements": "This method missed its check: for six elements, differences between mean shifts were 0.32 V off, where 0.25 was allowed and predicting no change gives 0.44. That supports a large change's direction, and not its size. The other quantities are unchecked. No measured shift was compared for Be. No measured shift was compared for U.", "limits": "There is no silicon channel, gate metal or fixed charge, and the layer was put at the interface by hand. The potentials have no explicit long-range electrostatics. PET-MAD's energies favour large dipoles more than r²SCAN's do, so it probably exaggerates differences between layers. The slab's free faces can set its gap. The melt's height is fixed by an assumed volume for each oxide, which the added thickness mostly repeats.", "note": "This is one small glass. Its step scatters from glass to glass by 0.6 to 1.2 V, depending on the layer, so only the mean of many is a prediction. A state's shares are as the DFT code divides it among the atoms, and another division would give other shares.", "zero_of_the_shifts": "The blank only adds HfO₂ to HfO₂, which should shift nothing, yet its vacuum step lies 0.26 ± 0.05 V from that of the stack with no layer, for an unknown cause. So the zero of these shifts is unsure by about that much, and those from the blank were mostly more negative than the measured ones. This layer's mean shift is negative from the blank and positive from the stack with no layer, so the calculation doesn't show which way it moves a threshold.", "threshold_shift_of_all_cells_V": {"mean": -0.044, "standard_error": 0.062, "cells": 123, "mean_from_the_stack_with_no_layer": 0.228}, "r2SCAN": {"vacuum_step_hafnia_less_silica_eV": -0.933, "slab_gap_eV": 1.528, "highest_filled_state_shares": {"Si": 0.01, "O": 0.76, "Hf": 0.0, "Be": 0.0, "U": 0.23}, "lowest_empty_state_shares": {"Si": 0.0, "O": 0.09, "Hf": 0.0, "Be": 0.0, "U": 0.9}, "threshold_shift_V": -0.463, "largest_force_left_eV_per_angstrom": 0.421, "dopants": {"Be": {"effective_coordination_number": 3.77, "oxygen_bond_angstrom": 1.638, "share_of_its_oxygens_on_Si": 0.75, "share_of_its_oxygens_on_Hf": 0.0}, "U": {"effective_coordination_number": 3.9, "oxygen_bond_angstrom": 1.967, "share_of_its_oxygens_on_Si": 0.26, "share_of_its_oxygens_on_Hf": 0.35}}, "Si_O_Si_bridges": 41, "oxygens_on_one_Si": 15, "O_O_bonds": 0}, "structure_from_the_learned_potentials": {"cell_angstrom": [10.5, 10.5, 29.0], "elements": "Si O O Si O O O O O O O O O O Si O O O O Si O Si O Si O O O Si O O Si O Si Si O O O O O Si O O Si Si Si Si Si O O O O O O Si Si O O O Si Si Si Si O O O O O O Si Si O O O O Hf O O Hf Hf O O Hf O O O O O Hf Hf O O Hf Hf O O Hf O O O O O Hf O O O Hf Hf Hf O O Hf O O O Hf O O O O O O O O Hf O Hf Hf Hf Hf O O O O O O O O Hf Hf Hf Hf O O O O O O Be O O Be O O O O U O O O O O O U U O U U O O O U O", "tags": "1001111100110100100000001010110110011001000101000001100100111100111110012212212222211111122211212111212122211212122211221122112121112212122211111111111111111111111111111111", "positions_angstrom": [[5.605, 5.232, 9.676], [6.033, 1.217, 6.088], [3.886, 8.082, 8.404], [4.983, 8.009, 11.182], [6.308, 4.434, 15.11], [2.228, 5.501, 10.804], [10.154, 0.658, 9.331], [6.852, 4.298, 10.222], [4.447, 2.524, 7.814], [1.002, 2.716, 5.051], [4.555, 4.098, 10.414], [2.834, 3.098, 12.119], [8.086, 0.843, 7.773], [1.593, 7.884, 9.585], [3.244, 1.565, 8.344], [6.092, 9.52, 7.62], [0.723, 2.133, 11.077], [9.304, 9.105, 7.822], [6.905, 5.936, 5.816], [1.547, 9.244, 5.655], [5.449, 5.414, 8.067], [9.769, 4.477, 8.283], [0.288, 3.91, 7.183], [2.596, 6.413, 5.778], [10.397, 5.672, 15.315], [10.462, 9.365, 5.376], [7.903, 10.081, 10.077], [6.982, 0.121, 6.79], [5.71, 8.368, 12.526], [5.46, 6.65, 10.402], [2.14, 1.703, 5.666], [10.389, 4.329, 11.927], [6.592, 8.033, 16.628], [4.805, 9.402, 8.591], [7.857, 9.764, 5.722], [9.384, 3.161, 9.166], [2.164, 8.248, 14.158], [8.753, 5.523, 7.593], [1.642, 5.239, 5.18], [2.282, 1.784, 11.363], [5.622, 3.816, 5.915], [9.032, 7.354, 5.759], [8.516, 5.862, 6.029], [7.446, 0.712, 11.194], [4.952, 2.414, 6.264], [9.876, 2.014, 10.208], [9.152, 8.893, 6.187], [4.192, 6.049, 5.758], [2.104, 0.169, 5.114], [2.278, 7.878, 5.073], [9.487, 4.816, 5.168], [2.943, 1.739, 9.892], [0.585, 6.947, 11.683], [5.515, 5.344, 6.431], [2.284, 7.912, 8.155], [5.195, 9.286, 10.157], [2.138, 6.531, 7.333], [2.01, 1.713, 7.302], [8.88, 10.346, 8.786], [2.043, 7.195, 10.979], [0.47, 5.425, 10.988], [5.917, 3.204, 11.073], [3.814, 0.082, 8.182], [1.738, 9.137, 7.258], [10.465, 5.41, 9.453], [8.697, 1.748, 11.286], [5.761, 3.143, 12.667], [0.086, 5.336, 18.074], [10.209, 4.654, 16.606], [0.465, 4.179, 5.593], [3.65, 2.209, 5.316], [1.701, 4.683, 13.804], [7.166, 10.294, 23.883], [1.918, 3.283, 23.9], [6.942, 8.483, 19.675], [1.919, 10.288, 23.888], [4.362, 6.78, 23.949], [2.113, 8.441, 19.797], [5.791, 3.283, 22.409], [9.606, 3.287, 23.946], [7.166, 3.29, 23.876], [0.546, 10.288, 22.416], [9.608, 6.79, 23.94], [3.617, 0.366, 16.525], [3.569, 5.076, 15.566], [9.031, 1.266, 19.531], [5.974, 3.334, 20.404], [6.667, 3.371, 16.903], [3.922, 6.037, 17.318], [1.918, 6.79, 23.899], [4.362, 3.278, 23.944], [0.548, 3.29, 22.425], [1.616, 5.078, 19.536], [3.355, 10.01, 19.503], [9.931, 5.038, 22.131], [2.626, 2.522, 16.912], [1.955, 8.536, 21.936], [0.896, 10.324, 20.325], [4.128, 5.164, 12.807], [10.274, 1.616, 13.948], [7.203, 8.538, 21.931], [9.607, 7.249, 18.647], [9.929, 8.539, 22.125], [0.789, 8.688, 18.368], [1.958, 5.04, 21.943], [8.461, 8.538, 23.513], [3.21, 1.531, 23.522], [7.192, 1.783, 19.758], [5.89, 9.08, 18.004], [7.204, 5.046, 21.927], [6.837, 5.082, 19.685], [4.361, 10.28, 23.947], [8.455, 6.248, 19.874], [9.608, 10.288, 23.939], [8.458, 1.538, 23.51], [7.201, 1.539, 21.925], [3.688, 1.982, 18.7], [6.285, 1.541, 17.944], [9.93, 1.541, 22.126], [4.675, 1.531, 22.125], [6.15, 10.392, 20.187], [4.722, 10.496, 13.83], [4.68, 5.034, 22.134], [3.21, 8.53, 23.522], [7.745, 3.528, 18.679], [4.754, 0.225, 18.15], [8.458, 5.038, 23.514], [2.181, 1.423, 19.864], [5.792, 10.284, 22.414], [5.862, 6.85, 20.27], [7.545, 7.416, 17.875], [8.881, 9.027, 19.376], [1.954, 1.543, 21.937], [4.678, 8.532, 22.131], [1.182, 3.248, 20.241], [7.168, 6.789, 23.893], [6.211, 1.663, 10.614], [0.549, 6.789, 22.422], [5.797, 6.784, 22.419], [3.213, 5.031, 23.527], [10.141, 0.027, 18.549], [8.947, 3.788, 13.928], [2.396, 0.525, 12.357], [0.674, 3.389, 16.269], [9.805, 7.743, 16.606], [6.953, 9.408, 15.738], [5.107, 7.346, 16.498], [3.354, 4.497, 11.53], [4.672, 2.842, 16.116], [9.507, 9.205, 14.349], [5.917, 9.742, 13.061], [5.636, 4.913, 17.935], [1.249, 1.348, 18.082], [3.374, 7.854, 11.516], [9.396, 0.14, 16.73], [8.147, 5.496, 14.428], [0.647, 6.824, 20.238], [8.574, 4.449, 16.476], [2.674, 4.324, 17.989], [7.165, 0.114, 12.68], [7.371, 7.01, 15.408], [2.551, 2.223, 14.804], [0.779, 7.884, 15.422], [4.435, 3.913, 14.251], [7.543, 1.752, 15.483], [2.929, 10.497, 14.45], [8.456, 0.187, 14.928], [2.166, 7.091, 16.565], [7.911, 6.146, 12.729], [1.328, 10.252, 15.351], [0.614, 3.266, 13.788], [3.032, 6.686, 19.173]]}, "structure_after_r2SCAN": {"cell_angstrom": [10.5, 10.5, 29.0], "elements": "Si O O Si O O O O O O O O O O Si O O O O Si O Si O Si O O O Si O O Si O Si Si O O O O O Si O O Si Si Si Si Si O O O O O O Si Si O O O Si Si Si Si O O O O O O Si Si O O O O Hf O O Hf Hf O O Hf O O O O O Hf Hf O O Hf Hf O O Hf O O O O O Hf O O O Hf Hf Hf O O Hf O O O Hf O O O O O O O O Hf O Hf Hf Hf Hf O O O O O O O O Hf Hf Hf Hf O O O O O O Be O O Be O O O O U O O O O O O U U O U U O O O U O", "tags": "1001111100110100100000001010110110011001000101000001100100111100111110012212212222211111122211212111212122211212122211221122112121112212122211111111111111111111111111111111", "positions_angstrom": [[5.601, 5.33, 9.672], [6.033, 1.217, 6.088], [3.886, 8.082, 8.404], [5.003, 8.101, 11.239], [6.144, 4.873, 14.78], [2.215, 5.654, 10.695], [10.115, 0.675, 9.348], [6.828, 4.382, 10.236], [4.447, 2.524, 7.814], [1.002, 2.716, 5.051], [4.512, 4.185, 10.318], [2.732, 3.3, 12.004], [8.086, 0.843, 7.773], [1.592, 8.013, 9.578], [3.244, 1.565, 8.344], [6.092, 9.52, 7.62], [0.642, 2.227, 11.036], [9.304, 9.105, 7.822], [6.905, 5.936, 5.816], [1.547, 9.244, 5.655], [5.449, 5.414, 8.067], [9.769, 4.477, 8.283], [0.288, 3.91, 7.183], [2.596, 6.413, 5.778], [10.153, 6.23, 15.028], [10.462, 9.365, 5.376], [7.844, 10.094, 10.042], [6.982, 0.121, 6.79], [5.701, 8.412, 12.611], [5.456, 6.732, 10.424], [2.14, 1.703, 5.666], [10.322, 4.442, 11.68], [6.348, 8.525, 16.221], [4.805, 9.402, 8.591], [7.857, 9.764, 5.722], [9.328, 3.2, 9.163], [1.912, 8.664, 13.85], [8.753, 5.523, 7.593], [1.642, 5.239, 5.18], [2.204, 1.943, 11.304], [5.622, 3.816, 5.915], [9.032, 7.354, 5.759], [8.516, 5.862, 6.029], [7.322, 0.749, 11.09], [4.952, 2.414, 6.264], [9.8, 2.04, 10.192], [9.152, 8.893, 6.187], [4.192, 6.049, 5.758], [2.104, 0.169, 5.114], [2.278, 7.878, 5.073], [9.487, 4.816, 5.168], [2.906, 1.808, 9.869], [0.573, 7.067, 11.621], [5.515, 5.344, 6.431], [2.284, 7.912, 8.155], [5.204, 9.337, 10.163], [2.138, 6.531, 7.333], [2.01, 1.713, 7.302], [8.866, 10.338, 8.784], [2.052, 7.335, 10.97], [0.462, 5.59, 10.852], [5.848, 3.258, 10.973], [3.814, 0.082, 8.182], [1.738, 9.137, 7.258], [10.506, 5.509, 9.32], [8.598, 1.768, 11.247], [5.656, 3.211, 12.557], [-0.17, 5.931, 17.782], [9.991, 5.219, 16.326], [0.465, 4.179, 5.593], [3.65, 2.209, 5.316], [1.534, 5.061, 13.559], [6.925, 10.932, 23.512], [1.677, 3.921, 23.529], [6.78, 9.026, 19.285], [1.677, 10.926, 23.517], [4.12, 7.418, 23.578], [1.907, 9.065, 19.434], [5.549, 3.922, 22.038], [9.364, 3.925, 23.575], [6.924, 3.929, 23.506], [0.304, 10.927, 22.046], [9.366, 7.428, 23.569], [3.582, 0.649, 16.288], [3.316, 5.206, 15.471], [8.896, 1.916, 19.116], [5.747, 3.972, 20.034], [6.547, 3.95, 16.644], [3.635, 6.559, 16.978], [1.677, 7.428, 23.528], [4.12, 3.916, 23.573], [0.306, 3.928, 22.054], [1.367, 5.697, 19.273], [3.178, 10.621, 19.228], [9.69, 5.676, 21.76], [2.45, 3.206, 16.66], [1.713, 9.174, 21.566], [0.684, 10.944, 19.94], [4.066, 5.363, 12.637], [10.143, 1.965, 13.8], [6.961, 9.176, 21.561], [9.415, 7.873, 18.318], [9.688, 9.178, 21.754], [0.618, 9.29, 17.965], [1.716, 5.679, 21.573], [8.219, 9.177, 23.143], [2.969, 2.169, 23.151], [7.077, 2.448, 19.451], [5.803, 9.687, 17.538], [6.963, 5.684, 21.557], [6.598, 5.736, 19.348], [4.12, 10.919, 23.576], [8.127, 7.104, 19.608], [9.366, 10.927, 23.569], [8.216, 2.176, 23.14], [6.96, 2.177, 21.554], [3.515, 2.556, 18.342], [6.172, 2.171, 17.674], [9.688, 2.18, 21.756], [4.433, 2.17, 21.754], [5.969, 10.996, 19.794], [4.594, 10.685, 13.696], [4.438, 5.673, 21.763], [2.969, 9.168, 23.151], [7.622, 4.212, 18.435], [4.674, 0.799, 17.952], [8.216, 5.676, 23.143], [1.984, 2.023, 19.517], [5.55, 10.922, 22.043], [5.568, 7.481, 19.88], [7.314, 7.927, 17.489], [8.692, 9.671, 18.945], [1.713, 2.181, 21.566], [4.437, 9.17, 21.76], [0.931, 3.847, 19.894], [6.926, 7.428, 23.522], [6.139, 1.734, 10.466], [0.307, 7.427, 22.051], [5.555, 7.423, 22.048], [2.972, 5.67, 23.156], [9.967, 0.64, 18.146], [8.831, 4.244, 13.647], [2.317, 0.721, 12.327], [0.508, 3.988, 16.013], [9.555, 8.303, 16.276], [6.608, 9.751, 15.074], [4.846, 7.858, 16.151], [3.302, 4.631, 11.373], [4.636, 3.116, 15.784], [9.369, 9.721, 14.002], [5.97, 9.703, 13.406], [5.435, 5.438, 17.575], [1.088, 1.965, 17.709], [3.38, 7.966, 11.523], [9.105, 0.622, 16.369], [7.965, 5.967, 14.036], [0.404, 7.479, 19.886], [8.391, 4.903, 16.162], [2.457, 4.909, 17.825], [6.998, 0.233, 12.586], [7.147, 7.394, 15.1], [2.392, 2.6, 14.638], [0.518, 8.379, 15.094], [4.312, 4.113, 14.057], [7.359, 2.203, 15.095], [2.865, 10.79, 14.371], [8.296, 0.701, 14.524], [1.933, 7.505, 16.205], [8.249, 6.719, 12.384], [1.213, 10.58, 15.265], [0.471, 3.627, 13.616], [2.791, 7.307, 18.819]]}, "run_times": ["melt and quench of 2 cells with the learned potential PET-MAD, 64 runs (172 atoms): 2,895 to 4,950 s each on 4 vCPUs (AMD EPYC, Intel Xeon).", "r²SCAN relaxation, 128 runs (172 atoms): 465 to 4,455 s each on 16 vCPUs (AMD EPYC, Intel Xeon).", "HSE06 single point, 4 runs (172 atoms): 569 to 924 s each on 16 vCPUs (AMD EPYC)."]}